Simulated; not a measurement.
{"formula": "LiPTeO5", "space_group": "P-1", "property": "relaxed structure and formation energy", "method": {"name": "r²SCAN", "program": "dft", "known_error": "On oxides and halides in our tests, it missed measured formation enthalpies by 0.07 eV per atom and volumes by 1% on average. Its competing phases and elements may have used any of our builds. Put on one zero, their energies agreed within 0.13 meV per atom in nine of ten, but about one magnetic run in fifty ended in another state."}, "notes": ["A learned potential took the relaxation's first steps, and DFT finished it. No distortion of lower symmetry was looked for, except any that an order of spins or orbitals brings, so the crystal may be unstable against one.", "The values with spin–orbit coupling rest on a further run, with no atom moved. All the others leave it out.", "The hull is built from a list of measured and predicted phases of these elements, in the same method. Most of those were relaxed by a learned potential and then loosely by DFT, which in a few left the potential's cell as it was.", "A label such as O1 counts that element's sites, in the structure's order.", "The gap in r²SCAN is typically 20 to 30% too narrow, by our tests."], "caution": "Some of these results are doubtful; see the notes after them.", "values": {"formation_energy_eV_per_atom": -1.956, "energy_above_hull_meV_per_atom": 0, "cohesive_energy_eV_per_atom": 4.64, "band_gap_eV": 4.33, "gap_is_direct": false, "least_direct_gap_eV": 4.38, "density_g_per_cm3": 4.06, "volume_Å3_per_atom": 12.54, "magnetic_order": "none", "formation_energy_with_spin_orbit_eV_per_atom": -1.948, "band_gap_with_spin_orbit_eV": 4.27, "least_direct_gap_with_spin_orbit_eV": 4.32, "dimensions_of_bonding": 3, "is_polar": false, "nearest_neighbours_Å": {"P–O": 1.5, "Te–O": 1.92, "Li–O": 1.96}, "neighbours": {"Li": "5 O (4 at 1.96 to 2.13 and 1 at 2.40 Å)", "P": "4 O (1 at 1.50, 2 at 1.55 and 1 at 1.56 Å)", "Te": "5 O at 1.92 to 2.16 Å", "O1": "1 P at 1.50 Å and 2 Li at 1.96 and 2.05 Å", "O2": "1 P at 1.55 Å and 1 Te at 2.11 Å (P–O–Te 132°)", "O3": "2 Te at 1.92 and 2.06 Å and 1 Li at 2.01 Å", "O4": "1 P at 1.55 Å, 1 Te at 2.07 Å (P–O–Te 142°) and 1 Li at 2.40 Å", "O5": "1 P at 1.56 Å, 1 Li at 2.13 Å and 1 Te at 2.16 Å"}, "shortest_distances_of_other_pairs_Å": {"Li–Li": 2.73}, "lowest_mixture_of_other_formulas": [{"formula": "P2Te4O13", "space_group": "P2_1/c", "share_of_atoms": 0.594, "formation_energy_eV_per_atom": -1.542, "structure_is_from": "the Materials Project"}, {"formula": "Li4P2O7", "space_group": "P2_1/c", "share_of_atoms": 0.406, "formation_energy_eV_per_atom": -2.542, "structure_is_from": "the Materials Project"}], "energy_above_that_mixture_meV_per_atom": -8}, "structure": {"cell": {"a": 5.225, "b": 6.551, "c": 7.081, "alpha": 101.68, "beta": 108.05, "gamma": 111.32}, "sites": [["Li", "2i", 0.1404, 0.3969, 0.1142], ["P", "2i", 0.2035, 0.3683, 0.6993], ["Te", "2i", 0.4243, 0.9432, 0.7565], ["O", "2i", 0.0094, 0.6322, 0.198], ["O", "2i", 0.0376, 0.2393, 0.4551], ["O", "2i", 0.2266, 0.8944, 0.9436], ["O", "2i", 0.4048, 0.2578, 0.7955], ["O", "2i", 0.4458, 0.6184, 0.7436]], "relaxed_in": "r²SCAN", "before_relaxation": {"source": "a guess, made by putting other elements into another crystal's structure, and relaxing or resizing it with learned potentials", "space_group": "P-1", "cell": {"a": 5.229, "b": 6.582, "c": 7.139, "alpha": 102.36, "beta": 107.99, "gamma": 110.54}, "sites": [["Li", "2i", 0.1338, 0.3955, 0.1146], ["P", "2i", 0.2055, 0.3658, 0.7008], ["Te", "2i", 0.4217, 0.9329, 0.7557], ["O", "2i", 0.001, 0.6332, 0.1922], ["O", "2i", 0.036, 0.2503, 0.4563], ["O", "2i", 0.2259, 0.8929, 0.9421], ["O", "2i", 0.398, 0.2438, 0.7809], ["O", "2i", 0.453, 0.6132, 0.7531]]}}, "notes_on_the_results": {"notes": ["Through its 5 O, Li shares edges with 1 Li and 1 P, and corners with 2 P and 4 Te. Through its 4 O, P shares an edge with 1 Li, and corners with 2 Li and 3 Te. Through its 5 O, Te shares an edge with 1 Te, and corners with 4 Li and 3 P.", "The formation energy is relative to bcc Li, black P (measured enthalpies usually start from red P or else from white P, which lies higher), trigonal Te and O₂ molecules.", "Learned potentials relaxed some other structures of this formula and put them higher, and DFT didn't calculate them, so one may still be lower.", "No moments survive from a start with parallel spins.", "The band gap is indirect, from the zone-boundary point k = (0.5, −0.5, 0) to a point near k = (0.41, −0.28, 0.1). At their nearest, the two edges' k-points lie 0.25 Å⁻¹ apart. The least direct gap lies at the zone-boundary point k = (0.5, −0.5, 0). Here k is in the reciprocal axes of the conventional cell."]}, "run_times": {"relaxation_and_ground_state": ["The learned potential PET-MAD, first guess at the structure, which DFT may not use (16 atoms): 21 s on 4 vCPUs (AMD EPYC).", "r²SCAN single point, 2 runs (16 atoms): 7 s (60 k-points, spin-polarised) and 11 s (210 k-points) on 16 vCPUs.", "r²SCAN single point (16 atoms, 36 k-points): 8 s on 4 vCPUs (Intel Xeon).", "r²SCAN relaxation (16 atoms, 60 k-points, 8 steps): 16 s on 16 vCPUs (Intel Xeon).", "r²SCAN single point with band energies (16 atoms, 60 k-points, bands at 180 k-points): 11 s on 16 vCPUs (Intel Xeon).", "r²SCAN single point with band energies, 2 runs (16 atoms, 60 k-points): 19 s (bands at 15 k-points) and 31 s (bands at 22 k-points) on 4 vCPUs (Intel Xeon).", "r²SCAN+SOC single point with band energies (16 atoms, 36 k-points, bands at 14 k-points): 13 s on 16 vCPUs (Intel Xeon).", "Together these used 21 vCPU-minutes."]}}